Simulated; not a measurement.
{"material": "amorphous Al₇₄Ti₂₆ oxide", "family": "amorphous high-κ oxides", "design": {"base": "Al", "second": "Ti", "second_percent": 26, "third": null, "third_percent": 0, "fourth": null, "fourth_percent": 0, "nitrogen": 0}, "nominal_atomic_percent": {"Al": 28.14, "O": 61.98, "Ti": 9.89}, "method": "One cell of this glass, which learned potentials quenched from the melt and DFT then relaxed. One cell's values scatter about the glass's. Springs kept the hot anions from pairing. So fast a quench leaves more disorder than a real glass has, and the composition may really crystallise or unmix. VASP then calculated the cells in r²SCAN+rVV10 at one k-point, without spin. A cell counts as relaxed if no force is over 0.15 eV/Å. A learned potential proposes how the ions follow a strain or a field, and directions in which it slides are pinned. That can leave one cell's modulus a fifth too high. The moduli are Voigt's averages, an upper bound. Neighbours are counted within 1.32 times the cation's usual distance to its three nearest anions, and their means are over the cations. The mean bond length averages each kind of bond's median. The formation energy is from the elements' crystals and molecules, whose runs had their own cutoff and k-meshes, with no correction. The electrons' responses are plain r²SCAN's. The spectrum is of independent electrons on a finer mesh, with the empty bands raised by HSE06's shift. Tauc's line is fitted where α is 30,000 to 200,000 per cm, and no gap is given where it ends well below the cells' lowest transitions. The index is at 633 nm, from ε∞ in a finite field, with that spectrum's dispersion.", "check_against_measurements": {"summary": "Against measurements on dense films and bulk glasses of oxides and oxynitrides, this method's mean error, and its root-mean-square error in a change, were: density 1% low and 5% (45 cases); Young's modulus 18% low and 21% (29 cases); index 1% high and 3% (34 cases); dielectric constant κ 3% low and 37% (76 cases); Tauc gap 13% low and 23% (31 cases, and 1 with no value). Over amorphous materials of all sorts, they were 1% high and 2% for 50 bond lengths, and 1% high and 13% for 53 coordination numbers. No formation energy or thermal conductivity was compared.", "properties": {"density": {"bar": "met", "least_change_taken_as_resolved": "12%"}, "Young's modulus": {"bar": "missed, with an error in a change of 21% (23% among films), against a bar of 11% and 64% for predicting no change", "least_change_taken_as_resolved": "26%"}, "refractive index": {"bar": "missed, with an error in a change of 4.1% among films, against a bar of 3.5% and 19% for predicting no change", "least_change_taken_as_resolved": "7%"}, "dielectric constant κ": {"bar": "missed, with an error in a change of 37% (45% among films), against a bar of 15% and 90% for predicting no change", "least_change_taken_as_resolved": "57%"}, "Tauc gap": {"bar": "missed, with an error in a change of 23%, against a bar of 9% and 39% for predicting no change", "least_change_taken_as_resolved": "26%"}, "mean bond length": {"bar": "missed, with an error in a change of 2.7% among films, against a bar of 2% and 22% for predicting no change", "least_change_taken_as_resolved": "4%"}, "mean coordination number": {"bar": "missed, with an error in a change of 13% (15% among films), against a bar of 10% and 69% for predicting no change", "least_change_taken_as_resolved": "17%"}}}, "atoms_in_the_cell": {"Al": 28, "O": 60, "Ti": 9}, "density_g_per_cm3": 3.299, "youngs_modulus_gpa": 156.408, "mean_coordination": 4.946, "mean_bond_length_angstrom": 1.855, "formation_energy_ev_per_atom": -3.248, "bulk_modulus_gpa": 120.997, "shear_modulus_gpa": 60.88, "failures": [], "structure_from_the_learned_potential": {"cubic_cell_side_angstrom": 10.255, "positions_angstrom": {"Al": [[4.434, 0.806, 5.108], [6.528, 1.52, 8.451], [0.921, 7.611, 4.741], [1.598, 4.238, 1.761], [8.006, 7.509, 8.425], [10.191, 6.221, 10.125], [2.911, 5.33, 9.576], [8.688, 2.033, 0.587], [1.116, 4.209, 7.898], [2.855, 2.243, 3.023], [1.182, 9.917, 2.549], [4.327, 7.429, 4.631], [10.149, 9.478, 7.072], [0.886, 4.522, 4.719], [9.487, 2.071, 3.588], [4.241, 9.602, 2.398], [5.243, 4.609, 3.669], [8.039, 4.273, 1.84], [8.112, 4.49, 8.83], [4.556, 7.159, 8.461], [7.645, 1.062, 5.666], [4.052, 6.523, 1.603], [1.558, 1.477, 0.068], [3.415, 5.409, 6.235], [3.402, 2.355, 7.926], [9.9, 6.899, 2.497], [4.144, 10.104, 9.356], [6.372, 6.096, 6.699]], "O": [[9.641, 8.273, 8.278], [1.485, 9.978, 6.334], [7.9, 3.732, 0.161], [4.28, 9.247, 5.161], [5.202, 0.449, 3.414], [8.577, 7.917, 3.408], [0.27, 6.057, 4.104], [6.493, 8.639, 1.779], [5.863, 1.858, 5.334], [6.726, 1.504, 1.328], [5.533, 5.841, 2.305], [9.877, 8.417, 5.629], [0.302, 5.378, 1.419], [6.276, 7.436, 4.371], [4.658, 9.812, 0.73], [8.065, 1.46, 9.251], [7.822, 8.78, 9.738], [5.871, 0.027, 8.979], [6.277, 7.119, 8.331], [8.727, 0.186, 1.01], [3.845, 0.748, 6.871], [7.324, 9.619, 5.905], [6.119, 4.755, 5.348], [2.54, 3.641, 8.911], [6.828, 3.774, 3.019], [3.922, 7.886, 2.806], [7.94, 6.912, 6.559], [3.573, 5.77, 8.006], [6.77, 4.625, 7.712], [2.789, 1.656, 4.777], [9.472, 0.826, 6.357], [1.869, 3.827, 3.443], [7.924, 1.418, 3.967], [2.468, 7.601, 5.576], [1.0, 10.164, 0.8], [9.227, 2.924, 2.11], [2.058, 2.547, 1.396], [3.967, 3.625, 6.489], [1.179, 5.665, 9.077], [5.185, 2.574, 8.328], [2.808, 0.342, 2.642], [0.931, 8.259, 3.084], [8.645, 6.074, 9.301], [9.564, 3.816, 7.98], [2.948, 5.173, 1.161], [0.029, 2.295, 9.919], [0.431, 0.815, 3.685], [1.619, 4.918, 6.281], [0.15, 0.231, 8.606], [4.774, 6.876, 6.358], [8.277, 5.969, 2.086], [10.17, 3.023, 4.929], [2.936, 1.105, 9.264], [1.294, 2.368, 7.181], [7.484, 2.131, 7.068], [4.063, 6.843, 10.146], [4.509, 2.997, 3.124], [3.873, 5.622, 4.407], [3.655, 8.717, 8.324], [10.061, 7.745, 0.759]], "Ti": [[9.531, 1.878, 8.084], [1.121, 1.482, 5.572], [9.711, 9.342, 10.084], [3.136, 9.198, 6.597], [6.251, 1.953, 3.011], [5.797, 3.369, 6.557], [6.784, 9.902, 0.493], [8.016, 8.154, 5.193], [6.924, 7.173, 2.674]]}}, "structure_relaxed_by_dft": {"cubic_cell_side_angstrom": 10.26, "positions_angstrom": {"Al": [[4.432, 0.8, 5.116], [6.538, 1.528, 8.447], [0.917, 7.616, 4.741], [1.613, 4.25, 1.768], [8.02, 7.506, 8.434], [10.204, 6.229, 10.134], [2.927, 5.335, 9.58], [8.71, 2.039, 0.581], [1.117, 4.22, 7.904], [2.854, 2.246, 3.024], [1.179, 9.922, 2.545], [4.338, 7.437, 4.634], [10.15, 9.475, 7.073], [0.884, 4.52, 4.727], [9.487, 2.069, 3.59], [4.236, 9.611, 2.4], [5.244, 4.612, 3.672], [8.027, 4.269, 1.848], [8.111, 4.494, 8.842], [4.566, 7.166, 8.461], [7.645, 1.056, 5.668], [4.065, 6.529, 1.6], [1.564, 1.488, 0.073], [3.418, 5.411, 6.238], [3.388, 2.355, 7.924], [9.91, 6.895, 2.499], [4.145, 10.11, 9.364], [6.376, 6.099, 6.708]], "O": [[9.672, 8.252, 8.281], [1.483, 9.983, 6.349], [7.899, 3.737, 0.168], [4.278, 9.25, 5.166], [5.201, 0.44, 3.424], [8.582, 7.916, 3.411], [0.266, 6.059, 4.114], [6.513, 8.643, 1.77], [5.863, 1.845, 5.353], [6.703, 1.499, 1.332], [5.54, 5.843, 2.315], [9.879, 8.425, 5.629], [0.316, 5.39, 1.424], [6.281, 7.457, 4.372], [4.657, 9.804, 0.731], [8.067, 1.494, 9.252], [7.843, 8.809, 9.716], [5.873, 0.048, 8.994], [6.29, 7.111, 8.342], [8.72, 0.199, 0.999], [3.833, 0.74, 6.874], [7.328, 9.62, 5.93], [6.121, 4.763, 5.354], [2.543, 3.644, 8.914], [6.828, 3.768, 3.036], [3.932, 7.891, 2.809], [7.95, 6.912, 6.563], [3.584, 5.774, 8.006], [6.77, 4.622, 7.72], [2.791, 1.646, 4.771], [9.478, 0.829, 6.353], [1.874, 3.831, 3.452], [7.924, 1.416, 3.973], [2.464, 7.614, 5.58], [0.984, 10.184, 0.797], [9.227, 2.925, 2.11], [2.055, 2.554, 1.4], [3.966, 3.624, 6.483], [1.186, 5.67, 9.085], [5.183, 2.563, 8.304], [2.802, 0.345, 2.631], [0.928, 8.265, 3.086], [8.658, 6.072, 9.311], [9.569, 3.822, 7.987], [2.964, 5.173, 1.161], [0.035, 2.294, 9.908], [0.431, 0.814, 3.688], [1.62, 4.922, 6.285], [0.111, 0.229, 8.597], [4.784, 6.893, 6.365], [8.283, 5.96, 2.103], [10.179, 3.019, 4.929], [2.934, 1.105, 9.271], [1.301, 2.371, 7.179], [7.505, 2.141, 7.064], [4.079, 6.845, 10.149], [4.511, 2.993, 3.134], [3.881, 5.632, 4.417], [3.666, 8.725, 8.33], [10.055, 7.75, 0.762]], "Ti": [[9.53, 1.89, 8.076], [1.125, 1.47, 5.573], [9.719, 9.348, 10.074], [3.137, 9.193, 6.602], [6.246, 1.949, 3.015], [5.798, 3.371, 6.561], [6.789, 9.918, 0.494], [8.014, 8.155, 5.197], [6.939, 7.179, 2.676]]}}, "run_times": ["melt and quench on the learned potential PET-MAD-S 1.6 (with VASP's single points, to correct its pressure), 6 runs (97 to 100 atoms): 4,474 to 7,188 s each on 4 vCPUs (AMD EPYC).", "r²SCAN+rVV10 relaxation in VASP, 6 runs (97 to 100 atoms): 449 to 2,304 s each on 16 vCPUs (AMD EPYC, Intel Xeon).", "r²SCAN response to a field in VASP, 4 runs (100 atoms): 576 to 1,204 s each on 16 vCPUs (Intel Xeon).", "r²SCAN+rVV10 force constants in VASP, 4 runs (100 atoms): 437 to 618 s each on 16 vCPUs (AMD EPYC, Intel Xeon).", "r²SCAN+rVV10 elastic constants in VASP, 6 runs (97 to 100 atoms): 636 to 1,525 s each on 16 vCPUs (AMD EPYC, Intel Xeon).", "HSE06 levels in VASP, 4 runs (100 atoms): 108 to 190 s each on 16 vCPUs (AMD EPYC).", "r²SCAN optical spectrum in VASP, 4 runs (100 atoms): 337 to 563 s each on 16 vCPUs (AMD EPYC)."]}